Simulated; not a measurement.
{"formula": "Tl2CrNpO8", "space_group": "Cmmm", "property": "effective masses", "method": {"name": "r²SCAN without spin–orbit coupling or phonons, as the bare bands' conductivity masses, averaged over each edge's carriers at 300 K", "program": "The DFT code and BoltzTraP2 26.3.1"}, "notes": ["A carrier's mass is the harmonic mean over directions.", "The distance to the next band is the least at one k-point, among the states within 0.1 eV of the edge.", "The masses are averaged over magnetic domains.", "The moments are held in their order, which a real crystal may have lost at 300 K. Another order, even of nearly the same energy, can halve or double a heavy mass.", "In reality an actinide's 5f bands are much changed by spin–orbit coupling and by correlation, which are left out, so the figures for any edge that is made of them are only a rough guide.", "The remaining notes are on the crystal's structure and ground state.", "A partly filled 5f shell has several states in r²SCAN, and a calculation can end in one that is up to 0.1 eV per atom above the lowest, with another gap and another ranking of the magnetic orders.", "The ground state's moments on neptunium are the spins alone, without the orbital moments that spin–orbit coupling brings. The real moments on neptunium, and their order, may be quite different, or they may vanish.", "r²SCAN puts the filled 5f levels of neptunium too high and the empty ones too low, so the real gap may be much wider than r²SCAN's, as it was by 1.5 to 2 eV in our tests of three dioxides.", "r²SCAN can choose the wrong magnetic order, or give one to a crystal that really has none."], "caution": "Some of these results are doubtful; see the notes after them.", "structure": {"cell": {"a": 6.875, "b": 7.106, "c": 6.47}, "sites": [["Tl", "4k", 0, 0, 0.2373], ["Cr", "2b", 0.5, 0, 0], ["Np", "2c", 0.5, 0, 0.5], ["O", "4g", 0.2316, 0, 0], ["O", "4h", 0.2049, 0, 0.5], ["O", "8n", 0, 0.3242, 0.2399]], "relaxed_in": "r²SCAN", "starting_structure": "a calculated one from the Alexandria database"}, "values": {"electron_mass_mₑ": 25, "electron_masses_by_direction_mₑ": {"along c": 13, "along b": 46, "along a": 48}, "electron_density_of_states_mass_mₑ": 13, "effective_density_of_conduction_states_at_300_K_per_cm3": 1.2e+21, "distance_to_the_next_conduction_band_of_its_spin_eV": 0.31, "hole_mass_mₑ": 3.3, "hole_masses_by_direction_mₑ": {"along c": 2.3, "along a": 2.8, "along b": 8.6}, "hole_density_of_states_mass_mₑ": 3.1, "effective_density_of_valence_states_at_300_K_per_cm3": 1.4e+20, "distance_to_the_next_valence_band_of_its_spin_eV": 0.45}, "ground_state": {"method": "r²SCAN", "program": "dft", "energy_above_hull_meV_per_atom": 130, "magnetic_order": "antiferromagnetic"}, "notes_on_the_results": {"notes": ["The gap of these bands, 0.55 eV, is well under HSE06's, 2.20, so their edges may be other states than the real ones, or have other shapes.", "The real crystal may be a metal, without these band edges.", "The magnetic cell is twice as large as the crystal's primitive cell. That folds the bands, so the next band can be the same one, brought from another wavevector."], "on_the_method": {"known_error": "We have no test on magnets or on bands as narrow as its electrons' and holes', whose masses depend strongly on the functional, and whose real carriers often hop as small polarons."}}, "run_times": {"this_property": ["r²SCAN single point with band energies, 5 runs (24 atoms, 128 k-points, spin-polarised): from 81 s (bands at 57 k-points) to 3.6 min (bands at 320 k-points) on 16 vCPUs (Intel Xeon), summing to 15 min.", "BoltzTraP2, band interpolation and Boltzmann transport (24 atoms, 8 bands, 296 irreducible k-points): 5 s on 4 vCPUs (Intel Xeon).", "Together these used 4.0 vCPU-hours."]}}